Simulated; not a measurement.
{"formula": "ScCr6Ge6", "space_group": "Amm2", "property": "vacancy", "of": {"defect": "Cr vacancy", "site": ["Cr", "4c", 0.2519, 0, 0.4785], "charge": 0}, "method": {"name": "r²SCAN supercell, relaxed in a fixed cell", "program": "dft", "known_error": "In 25 pure metals the vacancy's energy was 0.3 eV from the measured one on average and up to 1.1 eV off; no alloy or metallic compound was checked, and of magnetic compounds only two oxides, whose O vacancies were 0.3 and 0.9 eV too high."}, "notes": ["It is in an antiferromagnetic supercell of 52 atoms that repeats every 9.7 Å.", "In the compound the chemical potential of Cr is at most its element's, and wherever it is lower, the vacancy costs less by as much.", "An element's sites are numbered in the order in which the structure lists them.", "The remaining notes are on the crystal's structure and ground state.", "r²SCAN can give a metal moments that are too large, or that the real one lacks, and can choose the wrong order.", "r²SCAN's large moments on Cr made several metals' volumes over 5% too large in our tests."], "caution": "The crystal's structure or ground state is in some doubt; see the notes after the results.", "values": {"formation_energy_with_its_atom_put_in_its_element_eV": 0.57, "the_same_with_no_atom_moved_eV": 0.75, "element_as": "antiferromagnetic bcc Cr (space group Im-3m)", "change_of_net_moment_muB": 4.4}, "structure": {"cell": {"a": 8.241, "b": 9.246, "c": 5.19}, "sites": [["Sc", "2a", 0, 0, 0], ["Cr", "4c", 0.2519, 0, 0.4785], ["Cr", "8f", 0.2491, 0.2433, 0.2612], ["Ge", "4c", 0.3419, 0, 0.9791], ["Ge", "4d", 0, 0.1608, 0.5095], ["Ge", "4e", 0.5, 0.1647, 0.5141]], "relaxed_in": "r²SCAN", "starting_structure": "a calculated one from the Materials Project"}, "ground_state": {"method": "r²SCAN", "program": "dft", "energy_above_hull_meV_per_atom": 0, "magnetic_order": "antiferromagnetic"}, "notes_on_the_results": {"notes": ["Of the sites that DFT relaxed, the cheapest is Cr1.", "Relaxing moves the nearest atoms: 4 Cr by 0.07 Å inwards on average; 6 Ge by between 0.09 Å inwards and 0.08 Å outwards.", "A learned potential (PET-OMat) gave DFT its first guesses, and found no other low minimum by pushing the atoms around this vacancy. Also relaxed: Cr2, 0.34 eV higher (its largest move is Ge's 0.15 Å). That comparison is only on the relaxation's coarser k-points.", "The remaining notes are on the crystal's structure and ground state.", "The crystal's relaxation began in space group P6/mmm with 13 atoms in the primitive cell, and didn't keep that symmetry.", "A non-collinear magnetic order, of which none was calculated, is likely to be lower."]}, "run_times": {"this_property": ["The learned potential PET-OMat, relaxations of a supercell with a vacancy (51 atoms, 2 defect positions): 20 s on 16 vCPUs (AMD EPYC).", "r²SCAN relaxation in a fixed cell, 3 runs (3×3×3 k-mesh, spin-polarised): from 52 s (52 atoms, 4 steps) to 4.4 min (51 atoms, 7 steps) on 16 vCPUs, summing to 7.3 min.", "r²SCAN single point, 5 runs (spin-polarised): from 15 s (26 atoms, 54 k-points) to 3.2 min (51 atoms, 6×6×6 k-mesh) on 16 vCPUs, summing to 7.5 min.", "Together these used 4.0 vCPU-hours.", "Its runs, timed or not, include those on the perfect crystal, but not any shared ones behind its element's energy."]}}